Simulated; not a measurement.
{"formula": "Zr3FeZn2", "space_group": "Cmmm", "property": "Bader charges", "method": {"name": "r²SCAN, with Bader's analysis of the density", "program": "our DFT code", "known_error": "In our tests on over 100 crystals, our DFT code's and VASP's mean charges of an element differed by 0.01 e in the median, and by about 0.3 e at most, in perchlorates, where our DFT code's match a calculation with all the electrons."}, "notes": ["Sites are numbered by element in the order of the structure's list, and are given only where an element's atoms differ by 0.05 e or more.", "A Bader charge is not an oxidation state: in a salt it's usually smaller, and in an alloy it also counts how the atoms share the space.", "Our own script averages the atoms' charges, and gives any maximum of the density on a bond between two like atoms of a non-metal or metalloid to those atoms.", "Electrons between the atoms, as in an electride, count as an atom's unless the density has a maximum there.", "The remaining notes are on the crystal's structure and ground state.", "r²SCAN puts the magnetic metals Cr, Fe and Co too low in energy beside many of their compounds, so one that has been made can seem unstable, most of all where that element is among its competing phases.", "r²SCAN can give a metal moments that are too large, or that the real one lacks, and can choose the wrong order."], "caution": "The crystal's structure or ground state is in some doubt; see the notes after the results.", "structure": {"cell": {"a": 4.664, "b": 13.963, "c": 6.589}, "sites": [["Zr", "4k", 0, 0, 0.244], ["Zr", "8n", 0, 0.3293, 0.2395], ["Fe", "4i", 0, 0.1618, 0], ["Zn", "2b", 0.5, 0, 0], ["Zn", "2c", 0.5, 0, 0.5], ["Zn", "4j", 0, 0.1639, 0.5]], "relaxed_in": "r²SCAN", "starting_structure": "a calculated one from the Alexandria database"}, "values": {"mean_charges_e": {"Zr": 1.19, "Fe": -1.35, "Zn": -1.12}, "charges_of_unlike_sites_e": {"Zn1": -1.06, "Zn2": -1.14, "Zn3": -1.13}, "mean_basin_volumes_Å3": {"Zr": 16.0, "Fe": 19.6, "Zn": 19.8}}, "ground_state": {"method": "r²SCAN", "program": "our DFT code", "energy_above_hull_meV_per_atom": 46, "magnetic_order": "ferrimagnetic"}, "notes_on_the_results": {"notes": ["The remaining notes are on the crystal's structure and ground state.", "Another structure of this formula, one from Alexandria in space group P4/mmm, lies 14 meV per atom below the crystal."]}, "run_times": {"this_property": ["Our DFT code, r²SCAN single point with Bader charges (12 atoms, 432 k-points, spin-polarised): 52 s on 16 vCPUs (AMD EPYC)."]}}